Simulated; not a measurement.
{"formula": "Ag3(AsF6)Cl2", "space_group": "C2/m", "property": "spin–orbit splittings at the band edges", "method": {"name": "r²SCAN with spin–orbit coupling", "program": "dft", "known_error": "In our tests on 11 semiconductors with no atom heavier than tellurium, r²SCAN's split-off energies were typically 5% under the measured ones (in Carrier and Wei, arXiv:cond-mat/0403409), while its gaps are usually too narrow, and its spin splittings have had only one test against measurement (Sakano et al., arXiv:1205.3005)."}, "notes": ["The bands, and so the gap, were made self-consistent with spin–orbit coupling, with no atom moved.", "The crystal has an inversion, which with time reversal keeps every level twofold, so no band's spins are split.", "Coordinates of k are in the reciprocal axes of the conventional cell.", "The remaining notes are on the crystal's structure and ground state.", "r²SCAN puts Cu's and Ag's filled d levels too high, so such a compound's gap is typically 1 to 2 eV too narrow, and can close."], "values": {"r²SCAN_gap_without_the_coupling_eV": 2.2, "r²SCAN_gap_with_the_coupling_eV": 2.16, "valence_top_at": "zone-boundary point k = (1, 0, −0.5)", "conduction_bottom_at": "Γ", "valence_spin_splitting_meV": 0, "valence_spin_splitting_coefficient_α_eV_Å": 0, "conduction_spin_splitting_meV": 0, "conduction_spin_splitting_coefficient_α_eV_Å": 0}, "structure": {"cell": {"a": 13.465, "b": 6.637, "c": 4.651, "beta": 94.53}, "sites": [["Ag", "2a", 0, 0, 0], ["Ag", "4f", 0.25, 0.25, 0.5], ["As", "2d", 0, 0.5, 0.5], ["Cl", "4i", 0.1842, 0, 0.1413], ["F", "4i", 0.4058, 0, 0.7345], ["F", "8j", 0.0636, 0.3129, 0.7041]], "relaxed_in": "r²SCAN", "starting_structure": "a calculated one from the Alexandria database"}, "ground_state": {"method": "r²SCAN", "program": "dft", "energy_above_hull_meV_per_atom": 1, "magnetic_order": "none"}, "notes_on_the_results": {"notes": ["Without the coupling, neither edge is a threefold level that lies clear of the other bands, so no split-off energy is given."]}, "run_times": {"this_property": ["r²SCAN+SOC single point with band energies (12 atoms, 48 k-points, with a search for the band edges over many further k-points): 12 s on 16 vCPUs (AMD EPYC)."]}}